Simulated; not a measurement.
{"formula": "SrPtGa", "space_group": "P2_13", "property": "relaxed structure and formation energy", "method": {"name": "r²SCAN", "program": "our DFT code", "known_error": "On alloys and other crystals with few anions or none in our tests, it missed measured formation enthalpies by 0.05 eV per atom and volumes by 1.5% on average. Its competing phases and elements may have used any of our builds. Put on one zero, their energies agreed within 0.13 meV per atom in nine of ten, but about one magnetic run in fifty ended in another state."}, "notes": ["A learned potential took the relaxation's first steps, and DFT finished it. No distortion of lower symmetry was looked for, except any that an order of spins or orbitals brings, so the crystal may be unstable against one.", "The values with spin–orbit coupling rest on a further run, with no atom moved. All the others leave it out. In our tests on six compounds, our DFT code and VASP differed by 0.01 eV per atom on average in the coupling's effect on the formation energy.", "The hull is built from a list of measured and predicted phases of these elements, in the same method. Most of those were relaxed by a learned potential and then loosely by DFT, which in a few left the potential's cell as it was.", "In our tests the cohesive energies of 22 transition metals missed by 0.4 eV per atom on average, and a compound carries its elements' errors in proportion.", "The states at the Fermi level are averaged over about 0.1 eV.", "The formation energy is relative to fcc Sr (ferromagnetic in r²SCAN, unlike the real metal; the moments lower that metal by about 8 meV per Sr atom), fcc Pt and α-Ga."], "caution": "Some of these results are doubtful; see the notes after them.", "structure": {"cell": {"a": 6.704}, "sites": [["Sr", "4a", 0.0957, 0.0957, 0.0957], ["Pt", "4a", 0.8246, 0.8246, 0.8246], ["Ga", "4a", 0.4056, 0.4056, 0.4056]], "relaxed_in": "r²SCAN", "before_relaxation": {"source": "a calculated one, made by putting other elements into a structure from the Materials Project or the Crystallography Open Database and relaxing it with the learned potential PET-OMat", "space_group": "P2_13", "cell": {"a": 6.755}, "sites": [["Sr", "4a", 0.0961, 0.0961, 0.0961], ["Pt", "4a", 0.823, 0.823, 0.823], ["Ga", "4a", 0.4054, 0.4054, 0.4054]]}}, "values": {"formation_energy_eV_per_atom": -0.92, "energy_above_hull_meV_per_atom": 0, "cohesive_energy_eV_per_atom": 4.36, "band_gap_eV": 0.0, "states_at_fermi_level_per_eV_per_atom": 0.42, "unenhanced_sommerfeld_coefficient_mJ_per_K2_per_mol_of_atoms": 0.99, "density_g_per_cm3": 7.77, "volume_Å3_per_atom": 25.11, "magnetic_order": "none", "formation_energy_with_spin_orbit_eV_per_atom": -0.894, "band_gap_with_spin_orbit_eV": 0.0, "states_at_fermi_level_with_spin_orbit_per_eV_per_atom": 0.42, "dimensions_of_bonding": 3, "is_polar": false, "nearest_neighbours_Å": {"Pt–Ga": 2.44, "Sr–Pt": 3.15}, "neighbours": {"Sr": "4 Pt (1 at 3.15 and 3 at 3.25 Å) and 7 Ga (3 at 3.58, 3 at 3.59 and 1 at 3.60 Å)", "Pt": "3 Ga at 2.44 Å and 4 Sr (1 at 3.15 and 3 at 3.25 Å)", "Ga": "3 Pt at 2.44 Å and 7 Sr (3 at 3.58, 3 at 3.59 and 1 at 3.60 Å)"}, "lowest_mixture_of_other_formulas": [{"formula": "Sr3Pt3Ga2", "space_group": "Pnma", "share_of_atoms": 0.667, "formation_energy_eV_per_atom": -0.936, "structure_is_from": "Alexandria"}, {"formula": "SrPtGa2", "space_group": "Cmcm", "share_of_atoms": 0.333, "formation_energy_eV_per_atom": -0.835, "structure_is_by_analogy": true}], "energy_above_that_mixture_meV_per_atom": -17}, "notes_on_the_results": {"notes": ["Learned potentials relaxed some other structures of this formula and put them higher, and DFT didn't calculate them, so one may still be lower. The nearest is in space group Pnma, and is estimated to lie about 35 meV per atom higher.", "The relaxed crystal is itself among the listed phases, one from Alexandria.", "No lower state came from starting with parallel spins."]}, "run_times": {"relaxation_and_ground_state": ["The learned potential PET-MAD, first guess at the structure, which DFT may not use (12 atoms): 20 s on 4 vCPUs (AMD EPYC).", "Our DFT code, r²SCAN single point, 5 runs (12 atoms): from 8 s (32 k-points, spin-polarised) to 26 s (432 k-points) on 4 vCPUs, summing to 78 s.", "Our DFT code, r²SCAN relaxation (12 atoms, 128 k-points, 4 steps): 13 s on 4 vCPUs (Intel Xeon 6975P-C).", "Our DFT code, r²SCAN single point with band energies (12 atoms, 250 k-points, bands at 58 k-points): 24 s on 4 vCPUs (AMD EPYC 9R45).", "Our DFT code, r²SCAN single point with density of states (12 atoms, 54 k-points, 432-point k-mesh for the density of states): 29 s on 4 vCPUs (AMD EPYC).", "Our DFT code, r²SCAN+SOC single point with density of states (12 atoms, 54 k-points, 432-point k-mesh for the density of states): 51 s on 4 vCPUs (AMD EPYC 9R45).", "Together these used 14 vCPU-minutes."]}}